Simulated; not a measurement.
{"formula": "Y2ZnSi", "space_group": "P2_1/m", "property": "a calculation that gave no result", "of": {"calculation": "magnetocrystalline anisotropy", "settings": {"functional": "r2SCAN", "self-consistent": false}}, "method": {"name": "magnetocrystalline anisotropy, for the crystal as relaxed in r²SCAN", "program": "dft"}, "caution": "The crystal's structure or ground state is in some doubt; see the notes after the results.", "structure": {"cell": {"a": 5.78, "b": 4.033, "c": 8.311, "beta": 108.92}, "sites": [["Y", "2e", 0.2098, 0.25, 0.4288], ["Y", "2e", 0.7139, 0.25, 0.9296], ["Zn", "2e", 0.645, 0.25, 0.284], ["Si", "2e", 0.1441, 0.25, 0.7868]], "relaxed_in": "r²SCAN", "starting_structure": "a calculated one from the Alexandria database"}, "ground_state": {"method": "r²SCAN", "program": "dft", "energy_above_hull_meV_per_atom": 16, "magnetic_order": "ferromagnetic"}, "notes_on_the_results": {"notes": ["The anisotropy is not settled, since the spins' response to spin–orbit coupling could not be solved.", "The remaining notes are on the crystal's structure and ground state.", "DFT often gives a metal weak moments that the real one lacks, so this one's may not be real."]}, "run_times": {"this_calculation": ["r²SCAN single point with force-theorem magnetic anisotropy, stopped by an error (8 atoms, 252 k-points, spin-polarised): 40 s on 16 vCPUs (AMD EPYC)."]}}